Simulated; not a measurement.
{"formula": "Ni5Zn2Si", "space_group": "I4/mmm", "property": "Bader charges", "method": {"name": "r²SCAN, with Bader's analysis of the density", "program": "our DFT code", "known_error": "In our tests on over 100 crystals, our DFT code's and VASP's mean charges of an element differed by 0.01 e in the median, and by about 0.3 e at most, in perchlorates, where our DFT code's match a calculation with all the electrons."}, "notes": ["Sites are numbered by element in the order of the structure's list, and are given only where an element's atoms differ by 0.05 e or more.", "A Bader charge is not an oxidation state: in a salt it's usually smaller, and in an alloy it also counts how the atoms share the space.", "Our own script averages the atoms' charges, and gives any maximum of the density on a bond between two like atoms of a non-metal or metalloid to those atoms.", "Electrons between the atoms, as in an electride, count as an atom's unless the density has a maximum there."], "values": {"mean_charges_e": {"Ni": -0.18, "Zn": 0.23, "Si": 0.43}, "charges_of_unlike_sites_e": {"Ni1": -0.05, "Ni2": -0.21}, "mean_basin_volumes_Å3": {"Ni": 11.0, "Zn": 11.1, "Si": 10.9}}, "structure": {"cell": {"a": 3.671, "c": 13.079}, "sites": [["Ni", "2a", 0, 0, 0], ["Ni", "8g", 0, 0.5, 0.1183], ["Zn", "4e", 0, 0, 0.2473], ["Si", "2b", 0, 0, 0.5]], "relaxed_in": "r²SCAN", "starting_structure": "a calculated one from the Alexandria database"}, "ground_state": {"method": "r²SCAN", "program": "our DFT code", "energy_above_hull_meV_per_atom": 39, "magnetic_order": "none"}, "run_times": {"this_property": ["Our DFT code, r²SCAN single point with Bader charges (8 atoms, 1,125 k-points): 29 s on 4 vCPUs (AMD EPYC)."]}}